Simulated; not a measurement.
{"formula": "ScCu2Ga", "space_group": "Fm-3m", "property": "Bader charges", "method": {"name": "r²SCAN, with Bader's analysis of the density", "program": "our DFT code", "known_error": "In our tests on over 100 crystals, our DFT code's and VASP's mean charges of an element differed by 0.01 e in the median, and by about 0.3 e at most, in perchlorates, where our DFT code's match a calculation with all the electrons."}, "notes": ["A Bader charge is not an oxidation state: in a salt it's usually smaller, and in an alloy it also counts how the atoms share the space.", "Our own script averages the atoms' charges, and gives any maximum of the density on a bond between two like atoms of a non-metal or metalloid to those atoms.", "Electrons between the atoms, as in an electride, count as an atom's unless the density has a maximum there."], "values": {"mean_charges_e": {"Sc": 1.5, "Cu": -0.61, "Ga": -0.29}, "mean_basin_volumes_Å3": {"Sc": 10.3, "Cu": 15.4, "Ga": 16.5}}, "structure": {"cell": {"a": 6.132}, "sites": [["Sc", "4a", 0, 0, 0], ["Cu", "8c", 0.25, 0.25, 0.25], ["Ga", "4b", 0.5, 0.5, 0.5]], "relaxed_in": "r²SCAN", "starting_structure": "a measured one from the Crystallography Open Database"}, "ground_state": {"method": "r²SCAN", "program": "our DFT code", "energy_above_hull_meV_per_atom": 21, "magnetic_order": "none"}, "run_times": {"this_property": ["Our DFT code, r²SCAN single point with Bader charges (4 atoms, 15×15×15 k-mesh): 6 s on 4 vCPUs (AMD EPYC)."]}}